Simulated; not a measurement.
{"formula": "Pd3In", "space_group": "Pmmn", "property": "orbital make-up of the electronic states", "method": {"name": "r²SCAN, with Löwdin's projections of the states", "program": "our DFT code", "known_error": "In our tests on 61 crystals, our DFT code and VASP agreed within 0.05 eV on a centre and 1 point on a share nine times in ten, but another choice of orbitals often changes a share by 10 to 60% of itself, and typically moves a centre by 0.1 eV, or by 0.3 for an early metal's d and 0.7 for a metal's p."}, "notes": ["Our DFT code projects the states on free atoms' orbitals, made orthogonal by Löwdin's method, and our own script averages over energy, so counts and shares are approximate.", "A shell's centre is the mean energy of the middle 80% of its filled states, over all its element's atoms, and its marks are the means around their 10% and 90% points. Its count includes its share of the bonds, so a formally empty shell has one too.", "Energies are from the Fermi level, and states are counted down to −12 eV, or −17 for In 5s and In 5p. A shell may have gaps between its marks, so its centre is a mean and needn't be a level. Weight in a distant band can pull a mark far out, and the centre too.", "Densities of states are of both spins, and are converged to about 5%, except beside narrow peaks and in dips. Those at the Fermi level are averaged over about 0.1 eV, so beside a steep edge they take in its tail.", "The rest of the states lies in shells that aren't named, such as most elements' outer s, or in no orbital, as between the atoms. Most metals' empty p shells aren't projected on, so their neighbours' counts and shares take in part of that weight.", "These states are calculated without spin–orbit coupling, which would split In 5p."], "caution": "The crystal's structure or ground state is in some doubt; see the notes after the results.", "values": {"filled_shells": {"Pd 4d": {"electrons_per_atom": 9.4, "centre_eV": -2.58, "lower_mark_eV": -4.4, "upper_mark_eV": -0.9}, "In 5s": {"electrons_per_atom": 1.1, "centre_eV": -6.2, "lower_mark_eV": -7.8, "upper_mark_eV": -1.6}, "In 5p": {"electrons_per_atom": 1.9, "centre_eV": -3.59, "lower_mark_eV": -5.5, "upper_mark_eV": -0.8}}, "states_at_the_fermi_level_per_eV_per_atom": 0.33, "mean_states_per_eV_per_atom_in_ranges_from_the_fermi_level": {"−1.5 to 0 eV": 1.32, "−0.3 to 0 eV": 0.4, "0 to 0.3 eV": 0.33, "0 to 1.5 eV": 0.32}, "shares_at_the_fermi_level_percent": {"Pd 4d": 58, "In 5p": 22, "In 5s": 5, "the rest": 14}, "states_at_the_fermi_level_per_eV_per_atom_of_its_element": {"Pd 4d": 0.26, "In 5s": 0.072, "In 5p": 0.3}}, "structure": {"origin_choice": 2, "cell": {"a": 4.613, "b": 5.813, "c": 4.77}, "sites": [["Pd", "2a", 0.25, 0.25, 0.1854], ["Pd", "4e", 0.25, 0.5014, 0.681], ["In", "2b", 0.25, 0.75, 0.1806]], "relaxed_in": "r²SCAN", "starting_structure": "a calculated one from the Alexandria database"}, "ground_state": {"method": "r²SCAN", "program": "our DFT code", "energy_above_hull_meV_per_atom": 14, "magnetic_order": "none"}, "notes_on_the_results": {"notes": ["Within 1.5 eV of the Fermi level the density of states, per eV and atom and averaged over about 0.1 eV, is highest (2.40) at −1.35 eV. Within 1.5 eV of the Fermi level it is lowest (0.29) at the upper end of that range.", "The remaining notes are on the crystal's structure and ground state.", "The crystal lies 14 meV per atom above another structure of this formula, one from the Materials Project in space group I4/mmm."]}, "run_times": {"this_property": ["Our DFT code, r²SCAN single point with density of states (8 atoms, 384 k-points, 2,352-point k-mesh for the density of states): 19 s on 16 vCPUs (AMD EPYC)."]}}